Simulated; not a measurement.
{"formula": "CaLaGa3OS6", "space_group": "P2_1", "property": "band gap under pressure", "method": {"name": "r²SCAN, from cells of slightly less and more volume with the shape and atoms relaxed, at 0 K", "program": "dft", "known_error": "In our tests of r²SCAN on nine mostly stiff crystals without moments, the gap's dE/d ln V was on average 1.0 eV from the measured one and its dE/dP 7 meV per GPa, though a soft crystal's error per GPa can be many times that."}, "notes": ["The remaining notes are on the crystal's structure and ground state.", "The gap in r²SCAN is typically 20 to 30% too narrow, by our tests."], "caution": "Some of these results are doubtful; see the notes after them.", "structure": {"cell": {"a": 6.058, "b": 9.33, "c": 9.325, "beta": 90.11}, "sites": [["Ca", "2a", 0.0118, 0, 0.4059], ["La", "2a", 0.013, 0.3044, 0.1005], ["Ga", "2a", 0.4295, 0.0275, 0.1234], ["Ga", "2a", 0.4307, 0.2808, 0.3765], ["Ga", "2a", 0.5003, 0.1554, 0.7441], ["O", "2a", 0.2842, 0.1606, 0.2422], ["S", "2a", 0.2065, 0.7867, 0.6165], ["S", "2a", 0.2071, 0.5174, 0.8854], ["S", "2a", 0.2493, 0.2193, 0.5791], ["S", "2a", 0.2504, 0.488, 0.3196], ["S", "2a", 0.2541, 0.0852, 0.9141], ["S", "2a", 0.2521, 0.8232, 0.1857]], "relaxed_in": "r²SCAN", "starting_structure": "a calculated one from the Materials Project"}, "values": {"gap_slope_with_pressure_meV_per_GPa": 24.4, "gap_slope_with_log_volume_eV": -1.48, "least_direct_gap_slope_with_log_volume_eV": -0.94, "hydrostatic_bulk_modulus_GPa": 60.9}, "ground_state": {"method": "r²SCAN", "program": "dft", "energy_above_hull_meV_per_atom": 0, "band_gap_eV": 3.14, "magnetic_order": "none"}, "notes_on_the_results": {"notes": ["With 2% less and more volume (steps of 0.02 in ln V), and the shape and atoms relaxed, the pressure changes by +1.28 and −1.15 GPa, which is a bulk modulus of 60.9 GPa. Each 1% of volume changes a by 0.37%, b by 0.31% and c by 0.32%, and the angles too.", "The r²SCAN gap changes by +29 meV when squeezed and by −30 meV when stretched, so dE/d ln V is −1.48 eV and dE/dP is 24.4 meV per GPa.", "The least direct gap changes by +17 meV when squeezed and by −21 meV when stretched, so its dE/d ln V is −0.94 eV and its dE/dP is 15.5 meV per GPa.", "A slope of under 1 eV in the volume is within the method's error, so even its sign is unsure."]}, "run_times": {"this_property": ["r²SCAN relaxation in a fixed cell, 7 runs (24 atoms, 72 k-points): from 31 s (5 steps) to 66 s (6 steps) on 16 vCPUs (AMD EPYC), summing to 5.8 min.", "r²SCAN single point with band energies, 3 runs (24 atoms, 16 k-points): from 17 s (bands at 29 k-points) to 35 s (bands at 74 k-points) on 16 vCPUs (AMD EPYC), summing to 69 s.", "Together these used 1.8 vCPU-hours."]}}